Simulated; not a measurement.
{"formula": "Ta4AuC2S", "space_group": "P-6m2", "property": "plasma frequency and Fermi velocity", "method": {"name": "r²SCAN", "program": "The DFT code and BoltzTraP2 26.3.1", "known_error": "In our tests on 28 metals, its plasma frequencies missed the measured ones by 13% in the median and were mostly too high, most of all in the magnets Fe and FeSn, at 1.7 and 2.6 times the measured."}, "notes": ["BoltzTraP2 interpolated the bands from 176 irreducible k-points. The sums over the Fermi surface are at 300 K, without spin–orbit coupling. The plasma frequency is Drude's, unscreened. All electrons are taken to have one mean free path λ, which isn't calculated. Correlations that make electrons heavier are left out."], "values": {"plasma_frequency_eV": 3.99, "rms_fermi_velocity_1e5_m_per_s": 5.65, "resistivity_times_mean_free_path_1e-16_ohm_m2": 18.4, "lowest_plasma_frequency_eV": 2.72, "highest_plasma_frequency_eV": 4.49, "resistivity_times_mean_free_path_along_best_axis_1e-16_ohm_m2": 14.5, "resistivity_times_mean_free_path_along_worst_axis_1e-16_ohm_m2": 39.9}, "structure": {"cell": {"a": 3.247, "c": 12.411}, "sites": [["Ta", "2g", 0, 0, 0.3578], ["Ta", "2h", "1/3", "2/3", 0.1765], ["Au", "1a", 0, 0, 0], ["C", "2i", "2/3", "1/3", 0.264], ["S", "1d", "1/3", "2/3", 0.5]], "relaxed_in": "r²SCAN", "starting_structure": "a calculated one from the Open Quantum Materials Database"}, "ground_state": {"method": "r²SCAN", "program": "dft", "energy_above_hull_meV_per_atom": 70, "magnetic_order": "none"}, "notes_on_the_results": {"notes": ["The plasma frequency is 4.49 eV in the ab plane and 2.72 along c, with a root mean square of 3.99. On their own k-mesh, these sums have 0.27 states per eV and atom at the Fermi level.", "The resistivity times λ is 14.5 × 10⁻¹⁶ Ω m² in the ab plane and 39.9 along c, with a harmonic mean of 18.4."]}, "run_times": {"this_property": ["r²SCAN single point with band energies, 2 runs (8 atoms, 576 k-points): 19 s (bands at 72 k-points) and 35 s (bands at 176 k-points) on 4 vCPUs.", "r²SCAN single point with band energies (8 atoms, 576 k-points, bands at 320 k-points): 16 s on 16 vCPUs (AMD EPYC).", "BoltzTraP2, band interpolation and Boltzmann transport, 2 runs (8 atoms, 4 bands): 5 s (72 irreducible k-points) and 5 s (176 irreducible k-points) on 4 vCPUs (AMD EPYC).", "Together these used 8.5 vCPU-minutes."]}}